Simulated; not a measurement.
{"formula": "CaYZnAl", "space_group": "P4mm", "property": "magnetic ground state among collinear orders", "method": {"name": "r²SCAN", "program": "dft", "known_error": "On metals with no moment on V to Ni or in an f shell in our tests, it told rightly whether a magnet has a net moment or is an antiferromagnet in 4 of 7, gave moments to 7 of 18 that have no magnetic order, and made weak magnets' moments several times too large. Its competing phases and elements may have used any of our builds. Put on one zero, their energies agreed within 0.13 meV per atom in nine of ten, but about one magnetic run in fifty ended in another state."}, "notes": ["The moments are spins alone, and a site's is that within a sphere whose radius is about 0.4 of its atom's shortest bond."], "caution": "Some of these results are doubtful; see the notes after them.", "values": {"magnetic_order": "ferromagnetic", "kind_of_order_is_decided_in_this_method": false, "net_moment_μB_per_formula_unit": 0.13, "magnetisation_T": 0.015, "site_moments_μB": {"Y": 0.07}, "spin_polarisation_at_fermi_level_percent": -3, "list_of_orders": [{"order": "parallel spins", "energy_meV_per_magnetic_atom": -4.7}, {"order": "no moments", "energy_meV_per_magnetic_atom": 0}]}, "structure": {"cell": {"a": 3.602, "c": 7.41}, "sites": [["Ca", "1a", 0, 0, 0], ["Y", "1a", 0, 0, 0.4838], ["Zn", "1b", 0.5, 0.5, 0.2555], ["Al", "1b", 0.5, 0.5, 0.7302]], "relaxed_in": "r²SCAN", "starting_structure": "a calculated one from the Alexandria database"}, "ground_state": {"method": "r²SCAN", "program": "dft", "energy_above_hull_meV_per_atom": 64}, "notes_on_the_results": {"notes": ["By their coarse meshes of k-points, the list's energies can be several meV off.", "The polarisation is averaged over about 0.1 eV, and is negative since it favours the minority spin.", "The magnetic order is undecided, since the lowest states are too close to rank with confidence. The values are for one of them. DFT often gives a metal weak moments that the real one lacks, so this one's may not be real.", "This is the lowest state found from six collinear starts. The list's distances and energies, per Y, are from rougher runs with fewer k-points, on the structure relaxed from parallel spins. With the two compared states relaxed and with the full k-points, the best other state lies 3.0 meV per Y higher."]}}